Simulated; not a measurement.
{"formula": "SmCo3B2", "space_group": "P6/mmm", "property": "magnetic moments under pressure", "method": {"name": "r²SCAN, from cells of slightly less and more volume with the shape and atoms relaxed, at 0 K", "program": "our DFT code", "known_error": "In our tests of r²SCAN on three strongly magnetic metals, the net moment's fall with pressure was within 12% of the measured one in two of them, but three times too small in YFe₂, and in 29 crystals whose d ln m/d ln V was 1 or more, another meta-GGA found no magnetic order in half, and typically differed by a factor of two in the rest; none of those tests used our PAW files with 4f in the core."}, "notes": ["The remaining notes are on the crystal's structure and ground state.", "Sm is calculated as trivalent, with its 4f electrons held in the core, so their moment and levels are left out. Its PAW file is pslibrary's, regenerated with an added f projector that was set by agreement with VASP.", "r²SCAN puts the magnetic metals Cr, Fe and Co too low in energy beside many of their compounds, so one that has been made can seem unstable, most of all where that element is among its competing phases.", "r²SCAN can give a metal moments that are too large, or that the real one lacks, and can choose the wrong order."], "structure": {"cell": {"a": 5.088, "c": 2.943}, "sites": [["Sm", "1a", 0, 0, 0], ["Co", "3g", 0.5, 0, 0.5], ["B", "2c", "1/3", "2/3", 0]], "relaxed_in": "r²SCAN", "starting_structure": "a measured one from the Crystallography Open Database"}, "values": {"log_moment_slope_with_log_volume": 3.08, "hydrostatic_bulk_modulus_GPa": 200}, "ground_state": {"method": "r²SCAN", "program": "our DFT code", "energy_above_hull_meV_per_atom": 55, "magnetic_order_without_4f_moments": "antiferromagnetic"}, "notes_on_the_results": {"notes": ["With 2% less and more volume (steps of 0.02 in ln V), and the shape and atoms relaxed, in the same magnetic order, the pressure changes by +4.18 and −3.81 GPa, which is a bulk modulus of 200 GPa. Each 1% of volume changes a by 0.32% and c by 0.37%.", "The integral of the spin density's size, which is 0.37 μB per atom, changes by −5.95% when squeezed and by +6.36% when stretched, so d ln m/d ln V is 3.08."]}, "run_times": {"this_property": ["Our DFT code, r²SCAN relaxation in a fixed cell, 6 runs (12 atoms, 672 k-points, spin-polarised): from 24 s (1 step) to 51 s (3 steps) on 16 vCPUs (AMD EPYC), summing to 3.3 min."]}}